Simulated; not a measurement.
{"formula": "Y2WO6", "space_group": "P2_12_12_1", "property": "point defect", "of": {"defect": "C on O's site", "site": ["O", "4a", 0.1831, 0.6374, 0.8194]}, "method": {"name": "r²SCAN supercell at one k-point, searched from several starting structures in PBEsol, relaxed in VASP, given its energies by single points in our DFT code, corrected for its size, and set against HSE06's band edges", "program": "VASP 6.6.1 for the supercells' structures, with our DFT code for their energies, our DFT code for the band edges and the permittivity, and pydefect 0.10.1 for the correction", "known_error": "Twenty-four acceptors' levels were 0.26 eV from measured ones on average, and mostly too deep; formation energies were 0.5 eV off for Schottky and Frenkel pairs, nearly all in halides, and a like calculation of neutral oxygen vacancies was 0.8 eV off. All those tests but the oxygen vacancies' had VASP's energies for the supercells, and not our DFT code's. The cells weren't relaxed again in our DFT code, which would usually change the energies only slightly. A capture's relaxation and emission peak are more sensitive to that."}, "notes": ["The remaining notes are on the crystal's structure and ground state.", "A real form can lie above another if it is made at high pressure or temperature. DFT can also misrank two forms, as r²SCAN puts rutile above anatase, and hcp Co above bcc.", "In a wide-gap oxide of Ti, V, Nb, Ta, Mo or W, the gap in r²SCAN is typically 0 to 15% below the measured edge of absorption, by our tests."], "structure": {"cell": {"a": 5.22, "b": 9.049, "c": 9.905}, "sites": [["Y", "4a", 0.0196, 0.103, 0.4656], ["Y", "4a", 0.0369, 0.2195, 0.8719], ["W", "4a", 0.0392, 0.495, 0.3471], ["O", "4a", 0.0827, 0.8439, 0.0307], ["O", "4a", 0.1749, 0.9528, 0.2965], ["O", "4a", 0.1831, 0.6374, 0.8194], ["O", "4a", 0.1932, 0.6392, 0.2365], ["O", "4a", 0.2307, 0.1129, 0.0679], ["O", "4a", 0.2525, 0.4102, 0.9936]], "relaxed_in": "r²SCAN", "starting_structure": "a measured one from the Crystallography Open Database"}, "values": {"host_band_gap_eV": 4.99, "stable_charges": null, "transition_levels": [{"charges": "+4/+3", "above_valence_band_eV": null, "below_conduction_band_eV": null}, {"charges": "+3/0", "above_valence_band_eV": 2.98, "below_conduction_band_eV": 2.01}, {"charges": "0/-2", "above_valence_band_eV": 3.41, "below_conduction_band_eV": 1.58}], "formation_energy_with_fermi_level_at_valence_band_top_eV": {"+4": null, "+3": -4.54, "+2": null, "+1": 1.56, "0": 4.39, "-1": 7.96, "-2": 11.21}, "formation_energy_with_fermi_level_in_mid_gap_eV": null, "growth_for_these_energies": {"favours_the_defect": "most", "chemical_potentials_from_elements_at_0_K_eV": {"C": 0.0, "O": -3.27}, "in_equilibrium_with": ["elemental C", "solid WC from the Materials Project", "solid Y₆WO₁₂ from the Materials Project"]}, "unpaired_electrons": {"+4": 0, "+3": 1, "0": 0, "-2": 0}}, "ground_state": {"method": "r²SCAN", "program": "our DFT code", "energy_above_hull_meV_per_atom": 16, "magnetic_order": "none"}, "notes_on_the_results": {"notes": ["Charges from +4 to −2 were calculated, in a supercell of 72 atoms whose images lie 10.4 Å apart. There, at one mean-value k-point, away from Γ, VASP relaxed 27 defect structures with PBEsol, and then, with r²SCAN, the best at each charge that the defect held. A relaxation stops, often at its first step in the second functional, once it is predicted to gain under 4 meV more in the first or 8 meV in the second, and that gain is counted. One that runs out of steps may have up to 50 meV left. The size correction (after Kumagai and Oba) uses a static permittivity of 16.9 to 19.6 by axis. Of three sites it is on the one that is lowest at a charge of −2, by 0.29 and 0.70 eV in PBEsol. Its other charges were started only there, and on another site its levels may differ. Of the six sites that O has, only three were calculated.", "Aligned by the mean electrostatic potential, HSE06's valence-band top lies 0.74 eV below r²SCAN's, and its conduction-band bottom 0.44 eV above r²SCAN's, whose gap is 3.81 eV with the supercell's settings. These values leave out spin–orbit coupling, which narrows the ground state's gap by 0.08 eV. Unless it is said below, a deep level stays put while those edges move, so its depth changes by that edge's shift.", "The formation energies and levels are from single points in our DFT code with r²SCAN, at the same k-point, on the structures that VASP relaxed: the perfect cell's and the defect's at charges of +4, +3, +2, +1, 0, −1 and −2. The elements' energies are our DFT code's too, as the chemical potentials are. The structures, the spins, the orbitals that decide which states count and the relaxation that follows a capture are VASP's. So are r²SCAN's own gap and band edges above, and the energy by which the perfect crystal traps a carrier, which therefore compares only roughly with the energies here.", "The level (+3/0) takes more than one electron at once, but a charge between may be stable, so a negative U isn't shown. The level (0/−2) takes more than one electron at once (negative U), and there the charge −1 lies 0.16 eV higher.", "At a charge of −2, it has 1 W at 1.80 Å and 2 Y at 2.35 to 2.51 Å, where O had 1 W at 1.90 Å and 2 Y at 2.34 to 2.40 Å, and lies 0.3 Å off the site. At a charge of 0, it has 1 O at 1.56 Å, 1 W at 1.89 Å and 1 Y at 2.50 Å, where O had 1 W at 1.90 Å and 2 Y at 2.34 to 2.40 Å (of which 1 Y is now 2.68 Å away), and lies 0.6 Å off the site. At a charge of +3, with one unpaired electron and 45% of the atoms' spin on one W, it has 2 O at 1.30 to 1.34 Å and 1 W at 1.95 Å, where O had 1 W at 1.90 Å and 2 Y at 2.34 to 2.40 Å (of which 2 Y are now 2.75 to 3.39 Å away), and lies 1.1 Å off the site, and one O atom has moved 1.7 Å towards the defect's site. At a charge of +4, it has 2 O at 1.27 to 1.30 Å and 1 W at 2.03 Å, where O had 1 W at 1.90 Å and 2 Y at 2.34 to 2.40 Å (of which 2 Y are now 2.92 to 3.72 Å away), and lies 1.4 Å off the site, and one O atom has moved 1.7 Å towards the defect's site.", "O₂ is taken as no richer than at 1000 K and 1 bar, and all else is at 0 K. With the Fermi level near enough to the valence-band top its energy is below zero, so it would form until it had pushed the Fermi level back.", "The size correction reaches 1.6 eV, so the energy at a charge of +4 is less sure. No charge more positive than +4 was calculated, though it may reach one, so a level may be missing, and the formation energy too high. Only the nearest neighbours are listed, so longer bonds may be left out. In such a compound of W, HSE06's gap may be too wide as well as too narrow, and the levels' depths err with it. The edges' error also passes into the formation energies of charged states, and of those with a shallow or localised carrier.", "At one or more charges, the potentials at the distant atoms, on which the correction for the supercell's size is aligned, disagree among themselves. So that correction is unusually uncertain there, and the values that it's likeliest to spoil aren't given.", "With two or more holes, this defect may have a lower structure than the search found, since the atoms around it can then bond or move in more ways than were tried. So the values that this is likeliest to change aren't given, and the others are for the structures that were found.", "The remaining notes are on the crystal's structure and ground state.", "The crystal lies 16 meV per atom above another structure of this formula, one from the Materials Project in space group P2/c."]}, "run_times": {"this_property": ["Our DFT code, r²SCAN single point (36 atoms, 24 k-points): 27 s on 4 vCPUs (AMD EPYC).", "Our DFT code, HSE06 single point with band energies (36 atoms, 12 k-points, bands at 3 k-points): 3.7 min on 16 vCPUs (AMD EPYC).", "Our DFT code, r²SCAN single point with band energies (36 atoms, 54 k-points, bands at 4 k-points): 15 s on 16 vCPUs (AMD EPYC).", "Our DFT code, r²SCAN DFPT Γ-point phonons, permittivity and Born charges with their ground state (36 atoms, 24 k-points, further k-points of its own for the field's response): 2.8 min on 16 vCPUs (AMD EPYC).", "pydefect, finite-size charge corrections, 30 runs: 2 to 3 s each on 4 vCPUs (AMD EPYC), summing to 65 s.", "Our DFT code, r²SCAN single point, 8 runs (72 atoms, 1 k-point): from 17 s to 51 s (spin-polarised, charged cell) on 4 vCPUs (Intel Xeon), summing to 4.2 min.", "Its runs, timed or not, include those on the perfect crystal, and any on an element, but not those behind its hull of competing phases."]}}